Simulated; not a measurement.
{"formula": "MnRhAl2", "space_group": "P4/mmm", "property": "relaxed structure and formation energy", "method": {"name": "r²SCAN", "program": "dft", "known_error": "On magnetic metals in our tests, it missed measured formation enthalpies by 0.08 eV per atom and volumes by 2% on average. Its competing phases and elements may have used any of our builds. Put on one zero, their energies agreed within 0.13 meV per atom in nine of ten, but about one magnetic run in fifty ended in another state."}, "notes": ["A learned potential took the relaxation's first steps, and DFT finished it. No distortion of lower symmetry was looked for, except any that an order of spins or orbitals brings, so the crystal may be unstable against one.", "The hull is built from a list of measured and predicted phases of these elements, in the same method. Most of those were relaxed by a learned potential and then loosely by DFT, which in a few left the potential's cell as it was.", "In our tests the cohesive energies of 22 transition metals missed by 0.4 eV per atom on average, and a compound carries its elements' errors in proportion.", "The states at the Fermi level are averaged over about 0.1 eV.", "The formation energy is relative to antiferromagnetic δ-Mn (lower in r²SCAN than its usual form), fcc Rh and fcc Al.", "Our list of phases has no other structure of this formula, so none was compared.", "r²SCAN can give a metal moments that are too large, or that the real one lacks, and can choose the wrong order."], "structure": {"cell": {"a": 2.895, "c": 6.402}, "sites": [["Mn", "1a", 0, 0, 0], ["Rh", "1b", 0, 0, 0.5], ["Al", "2h", 0.5, 0.5, 0.2592]], "relaxed_in": "r²SCAN", "before_relaxation": {"source": "a calculated one, made by putting other elements into a structure from the Materials Project or the Crystallography Open Database and relaxing it with the learned potential PET-OMat", "space_group": "P4/mmm", "cell": {"a": 2.925, "c": 6.189}, "sites": [["Mn", "1a", 0, 0, 0], ["Rh", "1b", 0, 0, 0.5], ["Al", "2h", 0.5, 0.5, 0.2505]]}}, "values": {"formation_energy_eV_per_atom": -0.711, "energy_above_hull_meV_per_atom": 35, "cohesive_energy_eV_per_atom": 4.67, "band_gap_eV": 0.0, "states_at_fermi_level_per_eV_per_atom": 0.32, "unenhanced_sommerfeld_coefficient_mJ_per_K2_per_mol_of_atoms": 0.76, "density_g_per_cm3": 6.56, "volume_Å3_per_atom": 13.41, "magnetic_order": "ferromagnetic", "kind_of_order_is_decided_in_this_method": true, "net_moment_μB_per_formula_unit": 2.58, "dimensions_of_bonding": 3, "is_polar": false, "nearest_neighbours_Å": {"Rh–Al": 2.56, "Mn–Al": 2.64}, "neighbours": {"Mn": "8 Al at 2.64 Å and 4 Mn at 2.89 Å", "Rh": "8 Al at 2.56 Å and 4 Rh at 2.89 Å", "Al": "4 Rh at 2.56 Å, 4 Mn at 2.64 Å and 4 Al at 2.89 Å"}, "shortest_distances_of_other_pairs_Å": {"Mn–Rh": 3.2}, "lowest_mixture_of_other_formulas": [{"formula": "MnAl", "space_group": "P4/mmm", "share_of_atoms": 0.5, "formation_energy_eV_per_atom": -0.324, "structure_is_from": "the Materials Project"}, {"formula": "RhAl", "space_group": "Pm-3m", "share_of_atoms": 0.5, "formation_energy_eV_per_atom": -1.167, "structure_is_from": "the Materials Project"}], "energy_above_that_mixture_meV_per_atom": 35}, "run_times": {"relaxation_and_ground_state": ["r²SCAN single point, 9 runs: from 6 s (4 atoms, 576 k-points, light settings) to 22 s (16 atoms, 144 k-points, spin-polarised, light settings) on 4 vCPUs, summing to 82 s.", "r²SCAN single point, 3 runs (spin-polarised): from 7 s (16 atoms, 150 k-points, light settings) to 30 s (16 atoms, 1,024 k-points) on 16 vCPUs (AMD EPYC), summing to 46 s.", "r²SCAN relaxation, 3 runs (4 atoms, spin-polarised): from 16 s (726 k-points, 6 steps) to 40 s (4,096 k-points, 5 steps) on 4 vCPUs (Intel Xeon 6975P-C), summing to 75 s.", "r²SCAN relaxation, 3 runs (spin-polarised): from 11 s (8 atoms, 324 k-points, 5 steps) to 58 s (16 atoms, 1,024 k-points, 6 steps) on 16 vCPUs, summing to 81 s.", "r²SCAN single point (8 atoms, 288 k-points, spin-polarised, light settings): 7 s on 4 vCPUs (AMD EPYC).", "r²SCAN single point with band energies (4 atoms, 4,096 k-points, bands at 337 k-points, spin-polarised): 22 s on 4 vCPUs (Intel Xeon 6975P-C).", "Together these used 46 vCPU-minutes."]}}